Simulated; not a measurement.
{"formula": "Sb2Te2Se", "space_group": "R-3m", "property": "sound speeds, the Debye temperature, and rough estimates of the thermal conductivity", "method": {"name": "Christoffel's equation for sound, starting from the crystal as relaxed in r²SCAN", "program": "VASP 6.6.1", "run_in": "r²SCAN", "by_quantity": ["Debye temperature, longitudinal speed of sound, transverse speed of sound: r²SCAN, from the elastic constants"], "in_general": "The elastic constants, from strained cells in the ground state's own method, give the speeds and the Debye temperature. Cahill's model gives the conductivity of a glass, and Slack's formula a rough one for the crystal, with no scattering calculated and the anharmonicity guessed from Poisson's ratio. In our test on 51 measured crystals, with r²SCAN's elastic constants, Slack's was typically off by a factor of 2.6, either way. The ground state's own program gives the stresses. Our own scripts fit the elastic constants to them, and apply the published formulas.", "caveats": ["r²SCAN has no long-range dispersion forces, so any speed that rests on contacts between neutral layers, chains or molecules is unsure."]}, "notes": ["r²SCAN has no long-range dispersion forces, so any speed that rests on contacts between neutral layers, chains or molecules is unsure."], "values": {"longitudinal_sound_speed_of_a_polycrystal_in_km/s": 2.7, "shear_sound_speed_of_a_polycrystal_in_km/s": 1.57, "Debye_mean_of_the_sound_speeds_in_km/s": 1.6, "highest_sound_speed_in_any_direction_in_km/s": 3.6, "lowest_sound_speed_in_any_direction_in_km/s": 1.11, "acoustic_impedance_of_a_polycrystal_in_MRayl": 16.1, "Debye_temperature_from_the_elastic_constants_in_K": 149, "least_lattice_thermal_conductivity_at_300_K_by_Cahill's_model_in_W/(m_K)": 0.31, "lattice_thermal_conductivity_at_300_K_by_Slack's_formula_in_W/(m_K)": 2.0}, "structure": {"cell": {"a": 4.223, "c": 31.346}, "sites": [["Sb", "6c", 0, 0, 0.3906], ["Te", "6c", 0, 0, 0.2209], ["Se", "3a", 0, 0, 0]], "relaxed_in": "r²SCAN", "starting_structure": "a measured one from the Crystallography Open Database"}, "notes_on_the_results": {"notes": ["Sound, from the elastic constants by VASP's r²SCAN: in a polycrystal 2.70 km/s lengthwise and 1.57 in shear, from a bulk modulus of 24.0 GPa, a shear modulus of 14.6 GPa and a density of 5.94 g/cm³. Its acoustic impedance is 16.1 MRayl.", "The three waves' speeds in km/s are 3.59, 2.23 and 1.11 along a; 1.89, 1.18 and 1.18 along c. Over all directions they range from 1.11 to 3.60.", "Debye temperature: 149 K, from a mean speed of 1.60 km/s, which is over the single crystal's directions and weights the slowest waves most.", "Cahill's model gives 0.31 W/(m K) at 300 K for the conductivity that its lattice would have as a glass, which is roughly the least that it could have.", "Slack's formula gives 2 W/(m K) at 300 K, for 5 atoms in the primitive cell and a Grüneisen parameter of 1.49, which is only guessed from Poisson's ratio, 0.25. No scattering of phonons was calculated."]}, "run_times": {"this_calculation": ["The learned potential PET-OMat, finite-difference Hessian to precondition DFT's relaxation, 5 runs (5 atoms): 9 to 10 s each on 4 vCPUs (AMD EPYC), summing to 48 s.", "VASP, r²SCAN relaxation in a fixed cell for the elastic constants, 5 runs (5 atoms, 16×16×16 k-mesh): from 7.2 min (2 steps) to 71 min (4 steps) on 32 vCPUs, summing to 3.6 h.", "VASP, r²SCAN single point for the elastic constants (5 atoms, 16×16×16 k-mesh): 5.4 min on 16 vCPUs (Intel Xeon).", "Together these used 116 vCPU-hours."]}}